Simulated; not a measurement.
{"formula": "ScTiTaO6", "space_group": "P4_2nm", "property": "infrared spectrum", "method": {"name": "r²SCAN, from the harmonic vibrations at Γ and the Born charges", "program": "dft", "known_error": "In our tests of r²SCAN on 200 measured infrared and Raman lines of 41 crystals, half of the frequencies were within 1.6% and nine in ten within 7%, soft ones worst, but no intensity was compared with a measurement."}, "notes": ["By symmetry, the optical modes are 3B1 + 9B2, seen in Raman spectra alone; 8A1 + 14E, seen in both Raman and infrared spectra; and 3A2, seen in neither.", "Only a few kinds of bond are examined in naming a mode's motion, so it may also stretch others.", "The lines are at their harmonic, transverse frequencies, and a negative one is imaginary. Stability away from Γ wasn't calculated. Intensities are areas, averaged over directions and for a mole of the formula as it's written. A relative one has the largest as 100, and is null where symmetry forbids the line. Brackets give the direction of the field that is absorbed. Only the main shares of the kinetic energy are given.", "The values leave out spin–orbit coupling.", "The remaining notes are on the crystal's structure and ground state.", "The gap in r²SCAN is typically 20 to 30% too narrow, by our tests."], "caution": "Some of these results are doubtful; see the notes after them.", "structure": {"cell": {"a": 4.706, "c": 9.213}, "sites": [["Sc", "2a", 0, 0, 0], ["Ti", "2a", 0, 0, 0.3316], ["Ta", "2a", 0, 0, 0.666], ["O", "4c", 0.1869, 0.1869, 0.4964], ["O", "4c", 0.1999, 0.1999, 0.175], ["O", "4c", 0.2024, 0.2024, 0.8216]], "relaxed_in": "r²SCAN", "starting_structure": "a calculated one from the Alexandria database"}, "values": {"infrared_active_lines": 22, "strongest_line_cm-1": 184, "its_intensity_km_per_mol": 5720, "total_intensity_km_per_mol": 16800, "highest_polar_longitudinal_frequency_cm-1": 813, "lines": [{"frequency_cm-1": -8, "symmetry": "E (⊥ c)", "relative_intensity": 0, "raman_active": true, "kinetic_energy": "Ta 72%, Ti 28%"}, {"frequency_cm-1": 120, "symmetry": "B2", "relative_intensity": null, "raman_active": true, "kinetic_energy": "Ta 67%, Sc 17%"}, {"frequency_cm-1": 130, "symmetry": "E (⊥ c)", "relative_intensity": 4, "raman_active": true, "kinetic_energy": "Sc 57%, Ti 27%"}, {"frequency_cm-1": 135, "symmetry": "B1", "relative_intensity": null, "raman_active": true, "kinetic_energy": "O 100%"}, {"frequency_cm-1": 184, "symmetry": "E (⊥ c)", "relative_intensity": 100, "raman_active": true, "kinetic_energy": "O 70%, Ta 22%"}, {"frequency_cm-1": 204, "symmetry": "A2", "relative_intensity": null, "raman_active": false, "kinetic_energy": "O 100%"}, {"frequency_cm-1": 212, "symmetry": "A2", "relative_intensity": null, "raman_active": false, "kinetic_energy": "O 100%"}, {"frequency_cm-1": 230, "symmetry": "A1 (∥ c)", "relative_intensity": 94, "raman_active": true, "kinetic_energy": "O 74%, Ta 18%", "motion": "stretches Ti–O and Ta–O"}, {"frequency_cm-1": 235, "symmetry": "E (⊥ c)", "relative_intensity": 11, "raman_active": true, "kinetic_energy": "O 39%, Sc 33%, Ta 16%"}, {"frequency_cm-1": 252, "symmetry": "E (⊥ c)", "relative_intensity": 3, "raman_active": true, "kinetic_energy": "O 68%"}, {"frequency_cm-1": 269, "symmetry": "E (⊥ c)", "relative_intensity": 6, "raman_active": true, "kinetic_energy": "Ti 51%, O 31%"}, {"frequency_cm-1": 275, "symmetry": "B2", "relative_intensity": null, "raman_active": true, "kinetic_energy": "Sc 29%, Ti 28%, Ta 23%"}, {"frequency_cm-1": 307, "symmetry": "E (⊥ c)", "relative_intensity": 2, "raman_active": true, "kinetic_energy": "O 69%, Sc 24%"}, {"frequency_cm-1": 309, "symmetry": "A1 (∥ c)", "relative_intensity": 8, "raman_active": true, "kinetic_energy": "Sc 36%, Ta 33%, Ti 30%"}, {"frequency_cm-1": 320, "symmetry": "B1", "relative_intensity": null, "raman_active": true, "kinetic_energy": "O 100%"}, {"frequency_cm-1": 341, "symmetry": "E (⊥ c)", "relative_intensity": 2, "raman_active": true, "kinetic_energy": "Sc 38%, Ti 33%, O 18%"}, {"frequency_cm-1": 370, "symmetry": "B2", "relative_intensity": null, "raman_active": true, "kinetic_energy": "Sc 37%, Ti 35%, O 28%"}, {"frequency_cm-1": 379, "symmetry": "A1 (∥ c)", "relative_intensity": 0, "raman_active": true, "kinetic_energy": "Sc 49%, Ti 48%"}, {"frequency_cm-1": 391, "symmetry": "E (⊥ c)", "relative_intensity": 2, "raman_active": true, "kinetic_energy": "O 97%", "motion": "stretches Ti–O"}, {"frequency_cm-1": 400, "symmetry": "B1", "relative_intensity": null, "raman_active": true, "kinetic_energy": "O 100%"}, {"frequency_cm-1": 408, "symmetry": "B2", "relative_intensity": null, "raman_active": true, "kinetic_energy": "O 95%"}, {"frequency_cm-1": 415, "symmetry": "E (⊥ c)", "relative_intensity": 9, "raman_active": true, "kinetic_energy": "O 97%"}, {"frequency_cm-1": 429, "symmetry": "A2", "relative_intensity": null, "raman_active": false, "kinetic_energy": "O 100%"}, {"frequency_cm-1": 437, "symmetry": "E (⊥ c)", "relative_intensity": 0, "raman_active": true, "kinetic_energy": "O 98%"}, {"frequency_cm-1": 485, "symmetry": "E (⊥ c)", "relative_intensity": 9, "raman_active": true, "kinetic_energy": "O 89%", "motion": "stretches Ta–O"}, {"frequency_cm-1": 493, "symmetry": "E (⊥ c)", "relative_intensity": 41, "raman_active": true, "kinetic_energy": "O 92%", "motion": "stretches Ta–O"}, {"frequency_cm-1": 502, "symmetry": "A1 (∥ c)", "relative_intensity": 0, "raman_active": true, "kinetic_energy": "O 99%"}, {"frequency_cm-1": 506, "symmetry": "A1 (∥ c)", "relative_intensity": 1, "raman_active": true, "kinetic_energy": "O 100%"}, {"frequency_cm-1": 534, "symmetry": "B2", "relative_intensity": null, "raman_active": true, "kinetic_energy": "O 96%", "motion": "stretches Ti–O"}, {"frequency_cm-1": 551, "symmetry": "E (⊥ c)", "relative_intensity": 0, "raman_active": true, "kinetic_energy": "O 98%", "motion": "stretches Ta–O"}, {"frequency_cm-1": 602, "symmetry": "B2", "relative_intensity": null, "raman_active": true, "kinetic_energy": "O 95%", "motion": "stretches Ta–O"}, {"frequency_cm-1": 603, "symmetry": "A1 (∥ c)", "relative_intensity": 0, "raman_active": true, "kinetic_energy": "O 98%", "motion": "stretches Ta–O"}, {"frequency_cm-1": 708, "symmetry": "B2", "relative_intensity": null, "raman_active": true, "kinetic_energy": "O 81%"}, {"frequency_cm-1": 712, "symmetry": "A1 (∥ c)", "relative_intensity": 0, "raman_active": true, "kinetic_energy": "O 100%"}, {"frequency_cm-1": 722, "symmetry": "B2", "relative_intensity": null, "raman_active": true, "kinetic_energy": "O 85%"}, {"frequency_cm-1": 806, "symmetry": "A1 (∥ c)", "relative_intensity": 0, "raman_active": true, "kinetic_energy": "O 100%", "motion": "stretches Ta–O"}, {"frequency_cm-1": 841, "symmetry": "B2", "relative_intensity": null, "raman_active": true, "kinetic_energy": "O 97%", "motion": "stretches Ta–O and Ti–O"}]}, "ground_state": {"method": "r²SCAN", "program": "dft", "energy_above_hull_meV_per_atom": 28, "magnetic_order": "none"}, "notes_on_the_results": {"notes": ["The second strongest line, at 230 cm⁻¹, is 94% as strong as the strongest, so a small error could make them change places.", "The Born charges, as means over directions and each element's atoms, are 4.41 for Sc, 6.26 for Ti, 7.40 for Ta and −3.01 for O. A line's dipole needn't follow from the mean Born charges, since their principal values run from −5.09 to −1.32 for O.", "The lowest vibration at Γ, at 8i cm⁻¹, is too near zero to tell whether the crystal would distort."]}, "run_times": {"this_property": ["r²SCAN DFPT Γ-point phonons, permittivity and Born charges with their ground state (18 atoms, 64 k-points, further k-points of its own for the field's response): 60 s on 16 vCPUs (Intel Xeon).", "r²SCAN DFPT Γ-point phonons with their ground state (18 atoms, 294 k-points): 56 s on 16 vCPUs (AMD EPYC).", "Together these used 31 vCPU-minutes."]}}